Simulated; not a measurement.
{"formula": "ZnNiF4", "space_group": "C2/c", "property": "magnetic ground state among collinear orders", "method": {"name": "r²SCAN+U (U = 2.4 eV on Ni)", "program": "dft", "known_error": "On oxides and halides with a U in our tests, it told rightly whether a magnet has a net moment or is an antiferromagnet in 158 of 184, missed measured ordered moments by 0.3 μB on average, and gave an order to 10 of 11 that really have none. Its competing phases and elements may have used any of our builds. Put on one zero, their energies agreed within 0.13 meV per atom in nine of ten, but about one magnetic run in fifty ended in another state."}, "notes": ["The moments are spins alone, and a site's is that within a sphere whose radius is about 0.4 of its atom's shortest bond.", "A label such as F2 counts that element's sites, in the structure's order.", "In our tests on five chlorides and bromides, the gap in r²SCAN with a U was up to 1.5 eV too narrow. We have tested no fluoride, whose gap may be several eV too narrow."], "caution": "Some of these results are doubtful; see the notes after them.", "values": {"magnetic_order": "antiferromagnetic", "kind_of_order_is_decided_in_this_method": false, "net_moment_μB_per_formula_unit": 0.0, "site_moments_μB": {"Ni": [1.76, -1.76], "F2": [0.06, -0.06]}, "list_of_orders": [{"order": "the ground state's order (spins opposed in none of the Ni–Ni pairs at 3.03 Å, all at 4.42 Å and all at 6.43 Å)", "energy_meV_per_magnetic_atom": -0.4}, {"order": "spins opposed in none of the Ni–Ni pairs at 3.03 Å, half at 4.42 Å and half at 6.43 Å", "energy_meV_per_magnetic_atom": -0.3}, {"order": "parallel spins", "energy_meV_per_magnetic_atom": 0}, {"order": "spins opposed in half of the Ni–Ni pairs at 3.03 Å, none at 4.42 Å and half at 6.43 Å", "energy_meV_per_magnetic_atom": 0.2}, {"order": "spins opposed in all of the Ni–Ni pairs at 3.03 Å, all at 4.42 Å and none at 6.43 Å", "energy_meV_per_magnetic_atom": 1.0}]}, "structure": {"cell": {"a": 6.852, "b": 10.877, "c": 4.916, "beta": 133.9}, "sites": [["Zn", "4e", 0, 0.1624, 0.25], ["Ni", "4e", 0, 0.5814, 0.25], ["F", "8f", 0.1883, 0.2981, 0.6881], ["F", "8f", 0.2439, 0.4519, 0.3039]], "relaxed_in": "r²SCAN+U (U = 2.4 eV on Ni)", "starting_structure": "a calculated one from the Alexandria database"}, "ground_state": {"method": "r²SCAN+U", "program": "dft", "energy_above_hull_meV_per_atom": 61}, "notes_on_the_results": {"notes": ["By their coarse meshes of k-points, the list's energies can be several meV off.", "The magnetic order is undecided, since the lowest states are too close to rank with confidence. One of them has a net moment of 2.0 μB per formula unit, and the values are for another. Spins are parallel out to 3.03 Å, and opposed in all of the Ni–Ni pairs at 4.42 Å and in none at 4.92 Å. The spins form alternating (100) layers, 2.5 Å apart.", "This is the lowest state found from 11 collinear starts. The list's distances and energies, per Ni, are from rougher runs with fewer k-points, on the structure relaxed from parallel spins. With the full k-points, and relaxed only where that promised a gain, this state lies 0.4 meV per Ni below parallel spins. Relaxing this order promised next to no gain, so its structure is the one to which the parallel start relaxed. The gap depends on the order: in r²SCAN+U and on the same k-points, another state, with a net moment of 2.0 μB per formula unit, has a gap that is 0.12 eV narrower. The list leaves out further states, from +0.4 up."]}}